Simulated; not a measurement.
{"formula": "GeSi", "space_group": "P-6m2", "property": "phonon spectrum", "method": {"name": "harmonic phonons by finite displacements in r²SCAN", "program": "The DFT code for the forces and phonopy 4.13 for the interpolation, with our own scripts for the force constants and sums", "known_error": "In our tests of r²SCAN on insulators without moments, the highest optical frequency at Γ, without any longitudinal shift, was typically 1.3% from the measured one (91 crystals) and the entropy at 298 K 1.2% (62), with nine in ten within about 6 and 4%, but one soft polar mode was 30% too low."}, "notes": ["The force constants are from frozen waves at 12 distinct wavevectors, on a superlattice that is at least 15 Å across.", "The LO–TO splitting is from Born charges and ε∞ found by perturbation theory with r²SCAN.", "The sums over the modes are given whether or not the crystal survives to each temperature, and leave out anharmonicity and thermal expansion.", "An instability between the calculated wavevectors could be missed, as could a weak one to a uniform strain.", "The Debye temperature is that of a Debye spectrum with the same mean frequency, and can lie far from the usual one, which rests on the sound waves.", "The dispersion's lines are in the reciprocal axes of the conventional cell, and run from Γ up to the wave that doubles the primitive cell. A point with * is interpolated, which is least sure for the lowest branches, and can make a real mode imaginary. At ζ = 0 the longitudinal modes have their shift for that direction."], "caution": "The crystal's structure or ground state is in some doubt; see the notes after the results.", "structure": {"cell": {"a": 3.907, "c": 6.454}, "sites": [["Ge", "2g", 0, 0, 0.191], ["Si", "2h", "1/3", "2/3", 0.3166]], "relaxed_in": "r²SCAN", "starting_structure": "a calculated one from the Alexandria database"}, "values": {"has_imaginary_modes": false, "highest_frequency_cm-1": 470, "optical_frequencies_at_gamma_cm-1": [77, 77, 263, 309, 396, 396, 416, 416, 470], "frequencies_at_zone_boundary_cm-1": {"A": [67, 67, 69, 69, 151, 197, 329, 395, 395, 411, 411, 465], "M": [81, 103, 116, 171, 206, 237, 283, 375, 380, 392, 399, 455], "L": [94, 99, 101, 128, 239, 248, 296, 374, 375, 391, 405, 458]}, "dispersion_cm-1": {"(ζ, 0, 0)": {"ζ = 0": [0, 0, 0, 77, 77, 263, 309, 396, 396, 416, 416, 470], "ζ = 1/8*": [41, 42, 79, 86, 107, 259, 294, 390, 393, 411, 412, 467], "ζ = 1/4": [71, 80, 101, 147, 151, 251, 270, 380, 387, 402, 404, 461], "ζ = 3/8*": [82, 105, 107, 168, 191, 242, 274, 375, 381, 396, 398, 456], "ζ = 1/2": [81, 103, 116, 171, 206, 237, 283, 375, 380, 392, 399, 455]}, "(ζ, ζ, 0)": {"ζ = 0": [0, 0, 0, 77, 77, 263, 309, 396, 396, 416, 416, 470], "ζ = 1/6*": [89, 100, 122, 151, 152, 248, 265, 377, 383, 393, 405, 458], "ζ = 1/4": [114, 129, 146, 166, 182, 235, 264, 359, 369, 383, 408, 452], "ζ = 1/3*": [123, 141, 157, 172, 191, 226, 262, 348, 354, 384, 411, 449], "ζ = 1/2": [81, 103, 116, 171, 206, 237, 283, 375, 380, 392, 399, 455]}, "(0, 0, ζ)": {"ζ = 0": [0, 0, 0, 77, 77, 263, 309, 396, 396, 416, 416, 470], "ζ = 1/8*": [22, 22, 46, 77, 77, 255, 313, 396, 396, 415, 415, 470], "ζ = 1/4": [42, 42, 77, 77, 90, 237, 321, 395, 395, 414, 414, 468], "ζ = 3/8*": [58, 58, 74, 74, 129, 213, 327, 395, 395, 412, 412, 466], "ζ = 1/2": [67, 67, 69, 69, 151, 197, 329, 395, 395, 411, 411, 465]}}, "density_of_states": {"bin_width_cm-1": 25, "percent_of_modes": [0, 0, 2, 10, 11, 9, 4, 2, 4, 7, 3, 5, 1, 1, 6, 17, 9, 0, 8]}, "mean_frequency_cm-1": 263, "mean_frequency_by_element_cm-1": {"Ge": 190, "Si": 337}, "debye_temperature_of_the_mean_frequency_K": 505, "widest_gap_cm-1": 33, "branch_groups": [{"branches": 7, "range_cm-1": [0, 329], "kinetic_energy_percent": {"Ge": 74, "Si": 26}}, {"branches": 4, "range_cm-1": [339, 416], "kinetic_energy_percent": {"Si": 81, "Ge": 19}}, {"branches": 1, "range_cm-1": [449, 470], "kinetic_energy_percent": {"Si": 97}}], "zero_point_energy_meV_per_atom": 49.0, "vibrational_free_energy_meV_per_atom": {"50 K": 49, "100 K": 47, "200 K": 34, "298 K": 13, "600 K": -92, "1000 K": -289}, "vibrational_entropy_J_per_K_mol_atoms": {"50 K": 1.9, "100 K": 6.8, "200 K": 16.8, "298 K": 24.7, "600 K": 40.8, "1000 K": 53.2}, "isochoric_heat_capacity_J_per_K_mol_atoms": {"50 K": 4.3, "100 K": 10.4, "200 K": 18.2, "298 K": 21.4, "600 K": 24.0, "1000 K": 24.6}, "isochoric_specific_heat_at_298_K_J_per_g_K": 0.424, "mean_on_site_force_constant_N_per_m": {"Ge": 198, "Si": 209}, "rms_displacement_along_one_axis_at_298_K_Å": {"Ge": 0.079, "Si": 0.079}, "rms_displacement_along_one_axis_at_0_K_Å": {"Ge": 0.04, "Si": 0.048}, "rms_displacement_by_axis_at_298_K_Å": {"Ge": {"c": 0.078, "perpendicular to c": 0.079}, "Si": {"c": 0.077, "perpendicular to c": 0.081}}}, "measured": ["Measured on Si0.5Ge0.5 (diamond-type random alloy, Fd-3m): highest zone-centre phonon 490 cm⁻¹ (film, 300 K, Raman scattering)."], "ground_state": {"method": "r²SCAN", "program": "dft", "energy_above_hull_meV_per_atom": 24, "magnetic_order": "none"}, "notes_on_the_results": {"notes": ["The optical frequencies at Γ are without the shift of the longitudinal modes, which takes none above the highest.", "The zone's boundary is listed only where a wave doubles the cell. The softest mode there has 71% of its kinetic energy on Ge and 29% on Si, and moves the atoms mostly perpendicular to c.", "The remaining notes are on the crystal's structure and ground state.", "Another structure of this formula, one from the Materials Project in space group P2_1, lies 16 meV per atom below the crystal.", "At its size, the gap in r²SCAN is typically 20 to 40% too narrow, by our tests, and can be under half the real one."]}, "run_times": {"this_property": ["r²SCAN single point (4 atoms, 1,152 k-points): 12 s on 4 vCPUs (AMD EPYC).", "r²SCAN single point, 48 runs: from 7 s (4 atoms, 1,152 k-points) to 47 s (16 atoms, 288 k-points) on 16 vCPUs (AMD EPYC), summing to 21 min.", "r²SCAN DFPT permittivity and Born charges with their ground state (4 atoms, 320 k-points, 1,372-point k-mesh for the density and further k-points of its own for the field's response): 1.7 min on 4 vCPUs (AMD EPYC).", "phonopy, phonon spectrum and thermal properties from given force constants (4 atoms): 2 s on 4 vCPUs (AMD EPYC).", "phonopy, phonon density of states from given force constants (4 atoms): 2 s on 4 vCPUs (AMD EPYC).", "phonopy, phonon dispersion from given force constants (4 atoms): 1 s on 4 vCPUs (AMD EPYC).", "Together these used 5.7 vCPU-hours."]}}